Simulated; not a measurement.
{"formula": "Na2Cu3Ge4O12", "space_group": "P-1", "property": "band gap and magnetic moments under pressure", "method": {"name": "r²SCAN, from cells of slightly less and more volume with the shape and atoms relaxed, at 0 K", "program": "dft", "known_error": "In our tests of r²SCAN on nine mostly stiff crystals without moments, the gap's dE/d ln V was on average 1.0 eV from the measured one and its dE/dP 7 meV per GPa, though a soft crystal's error per GPa can be many times that, and those tests say nothing of a magnet's slopes."}, "notes": ["The remaining notes are on the crystal's structure and ground state.", "r²SCAN can choose the wrong magnetic order, or give one to a crystal that really has none."], "caution": "Some of these results are doubtful; see the notes after them.", "structure": {"cell": {"a": 5.49, "b": 6.261, "c": 7.665, "alpha": 87.75, "beta": 77.62, "gamma": 87.68}, "sites": [["Na", "2i", 0.0892, 0.2467, 0.5949], ["Cu", "1a", 0, 0, 0], ["Cu", "2i", 0.4934, 0.8386, 0.1785], ["Ge", "2i", 0.2447, 0.3964, 0.1823], ["Ge", "2i", 0.3072, 0.7804, 0.6275], ["O", "2i", 0.0632, 0.5964, 0.6802], ["O", "2i", 0.2344, 0.9927, 0.7749], ["O", "2i", 0.2678, 0.171, 0.0517], ["O", "2i", 0.2789, 0.6528, 0.0922], ["O", "2i", 0.298, 0.8826, 0.4159], ["O", "2i", 0.4163, 0.3619, 0.3559]], "relaxed_in": "r²SCAN", "starting_structure": "a measured one from the Crystallography Open Database"}, "values": {"gap_slope_with_pressure_meV_per_GPa": 3.8, "gap_slope_with_log_volume_eV": -0.2, "least_direct_gap_slope_with_log_volume_eV": -1.63, "log_moment_slope_with_log_volume": -0.01, "hydrostatic_bulk_modulus_GPa": 52.1}, "ground_state": {"method": "r²SCAN", "program": "dft", "energy_above_hull_meV_per_atom": 32, "band_gap_eV": 1.5, "magnetic_order": "ferrimagnetic", "kind_of_order_is_decided_in_this_method": false}, "notes_on_the_results": {"notes": ["With 2% less and more volume (steps of 0.02 in ln V), and the shape and atoms relaxed, in the same magnetic order, the pressure changes by +1.15 and −0.93 GPa, which is a bulk modulus of 52.1 GPa. Each 1% of volume changes a by 0.13%, b by 0.58% and c by 0.29%, and the angles too.", "The r²SCAN gap changes by +4 meV when squeezed and by −4 meV when stretched, so dE/d ln V is −0.20 eV and dE/dP is 3.8 meV per GPa.", "The least direct gap changes by +33 meV when squeezed and by −32 meV when stretched, so its dE/d ln V is −1.63 eV and its dE/dP is 31.2 meV per GPa.", "The integral of the spin density's size, which is 0.14 μB per atom, changes by +0.01% when squeezed and by −0.02% when stretched, so d ln m/d ln V is −0.01. The net moment doesn't change.", "A slope of under 1 eV in the volume is within the method's error, so even its sign is unsure.", "The remaining notes are on the crystal's structure and ground state.", "The magnetic order is undecided, since the lowest states are too close to rank with confidence.", "The gap depends on the order: in r²SCAN and on the same k-points, another state, with opposed spins and no net moment, has a gap that is 0.14 eV wider.", "Without a U, the gap in r²SCAN of a compound with moments on an open d shell can be several times too narrow."]}, "run_times": {"this_property": ["r²SCAN relaxation in a fixed cell, 11 runs (21 atoms, 160 k-points, spin-polarised): from 40 s (2 steps) to 99 s (5 steps) on 16 vCPUs (AMD EPYC), summing to 12 min.", "r²SCAN single point with band energies, 3 runs (21 atoms, 160 k-points, spin-polarised): from 35 s (bands at 64 k-points) to 42 s (bands at 84 k-points) on 16 vCPUs (AMD EPYC), summing to 1.9 min.", "Together these used 3.8 vCPU-hours."]}}